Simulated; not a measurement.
{"formula": "Rb2IrTe3O12", "space_group": "C2/m", "property": "refractive index and optical absorption", "method": {"name": "r²SCAN by independent particles, moved to HSE06's gap, without excitons, local fields, phonons or spin–orbit coupling", "program": "dft", "known_error": "We have no test on magnets, and in our tests on 54 other crystals with direct gaps over 1.2 eV, it missed the refractive index measured below the gap by 3% on average."}, "notes": ["Spin–orbit coupling, which is left out, may change the gap and this spectrum.", "The onsets share the error of HSE06's gap. In our one test on a magnet of a 4d or 5d metal HSE06's gap was about 2 eV wider than the measured one, and in 44 magnetic insulators of 3d metals it missed by 0.7 eV on average.", "Coordinates of k are in the reciprocal axes of the conventional cell.", "The remaining notes are on the crystal's structure and ground state.", "The ground state's two gaps alone don't show whether spin–orbit coupling has inverted the bands.", "The magnetic orders were compared without spin–orbit coupling, which is strong on Ir, and can change which is lowest.", "r²SCAN can choose the wrong magnetic order, or give one to a crystal that really has none."], "caution": "Some of these results are doubtful; see the notes after them.", "structure": {"cell": {"a": 12.159, "b": 7.268, "c": 7.082, "beta": 123.92}, "sites": [["Rb", "4i", 0.3794, 0, 0.6355], ["Ir", "2a", 0, 0, 0], ["Te", "2c", 0, 0, 0.5], ["Te", "4e", 0.25, 0.25, 0], ["O", "4i", 0.0777, 0, 0.3274], ["O", "4i", 0.3163, 0, 0.0825], ["O", "8j", 0.1186, 0.214, 0.06], ["O", "8j", 0.1271, 0.1936, 0.6774]], "relaxed_in": "r²SCAN", "starting_structure": "a guess, made by putting other elements into another crystal's structure, and relaxing or resizing it with learned potentials"}, "values": {"refractive_index_at_long_wavelengths": 2.11, "electronic_permittivity": 4.46, "refractive_index_at_589_nm": 1.95, "refractive_index_at_589_nm_by_polarisation": {"at 19° from a": 1.83, "along b": 1.88, "at 15° from c": 2.14}, "birefringence_at_long_wavelengths": 0.209, "birefringence_at_589_nm": 0.314, "abbe_number": null, "onset_of_direct_absorption_at_1_per_μm_eV": 1.61, "onset_above_band_gap_eV": 0.25, "onset_of_direct_absorption_at_10_per_μm_eV": 1.79, "direct_absorption_at_589_nm_per_μm": 2.6, "efficiency_of_an_ideal_solar_cell_0.5_μm_thick_by_direct_absorption_percent": 22.4}, "ground_state": {"method": "r²SCAN", "program": "dft", "energy_above_hull_meV_per_atom": 0, "magnetic_order": "ferromagnetic"}, "notes_on_the_results": {"notes": ["Every transition is moved up by 1.25 eV, which makes the least direct gap 1.61 eV, as in HSE06. The band gap in HSE06 is 1.36 eV, and without phonons nothing is absorbed between the two.", "The transition across r²SCAN's least direct gap, at a point near k = (0, 0.43, 0.5), is weak: its Kane energy 2|p|²/m is 0.12 eV, as a mean over polarisations. No transition at that point up to 3.0 eV higher has a mean Kane energy of 1 eV.", "Some polarisation reaches 1 per μm at 1.61 eV, and at 1.72 eV all of them do, a spread of 0.11 eV. The first polarisation lies at 9° from a and the last nearly perpendicular to the ab plane, 88° apart.", "Up to 9 eV, the mean ε₂, smoothed by 0.1 eV, has peaks of 2.0 at 1.8 eV, 3.5 at 3.7 eV, 2.5 at 6.4 eV and 2.4 at 7.1 eV.", "Light of 589 nm lies above the direct gap, so the index there is the real part of a complex one, which we haven't tested and which can change fast with the wavelength. The mean index rises by 0.1998 from 656 to 486 nm, for an Abbe number of 4.8, which doesn't count, since the crystal absorbs at or near those wavelengths.", "Sunlight (AM1.5G) offers 34.3 mA/cm² above the band gap of 1.36 eV, of which a film 500 nm thick on a mirror, with no reflection at its front, absorbs 23.1 by direct transitions. With only the radiative loss of a perfect absorber with that gap, a film's efficiency would be 22.4%. That is as uncertain as the absorption near the edge.", "The shift exceeds the gap that it corrects, so the strength of the absorption near the edge is uncertain. Where that absorption is strong, the index is uncertain too, even at long wavelengths. In a magnet one shift for all transitions is crude, and those within an ion's own shell, which colour many such crystals, are missing. If p, d or f levels of Ir and Te form a band edge, spin–orbit coupling mixes them, which can brighten a weak or forbidden transition, though not one that parity forbids, and can shrink the spread between polarisations.", "HSE06 can hold up moments and open a false gap in a compound of a 4d or 5d metal that is really a metal, as many ruthenates and molybdates are.", "The remaining notes are on the crystal's structure and ground state.", "The crystal's relaxation began in space group R-3m with 18 atoms in the primitive cell, and didn't keep that symmetry.", "Without a U, the gap in r²SCAN of a compound with moments on an open d shell can be several times too narrow."]}, "run_times": {"this_property": ["HSE06 single point with band energies (18 atoms, 3×3×3 k-mesh, bands at 7 k-points, spin-polarised): 29 s on 16 vCPUs (AMD EPYC).", "r²SCAN single point with independent-particle optics (18 atoms, 144 k-points, 72-point k-mesh for the optics, 139 bands, k·p interpolation between the k-points, spin-polarised): 72 s on 16 vCPUs (Intel Xeon).", "r²SCAN single point with independent-particle optics (18 atoms, 144 k-points, 1 k-point for the optics, 27 empty bands, spin-polarised): 18 s on 16 vCPUs (AMD EPYC).", "Together these used 32 vCPU-minutes."]}}